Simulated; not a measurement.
{"material": "CuZn(110) on YB₆(111) (calcium hexaboride structure)", "family": "metal films on borides", "design": {"metal": "CuZn(110)", "substrate": "YB6(111)"}, "interface": "CuZn(110) on YB₆(111) (calcium hexaboride structure)", "metal_structure": "caesium chloride", "model": "A clean film on a clean face, at 0 K. It is strained to a common cell with at least six of its atoms to a layer, and never to a smaller one or a multiple of that, even where the two lattices match, so it usually meets the face at many different sites. The work of adhesion is the work to part them, or twice the metal's surface energy if that is less. The contact angle follows from it by the Young–Dupré equation.", "method": "r²SCAN+rVV10 with PAW at 450 eV, in the DFT code. The learned potential PET-MAD searched for the face's reconstruction and the film's placing, and DFT relaxed the lowest that it found, with the ceramic's lower half held and the film's outer layers rigid. There is no dipole correction. Each material's crystal and surface energy, and an insulator's band edges, were calculated once beforehand, and aren't among this design's timed runs.", "check_against_measurements": {"summary": "The work of adhesion was compared with published wetting, mostly read at second hand (Samsonov 1973, Passerone 2006 and 2007, and others). Nearly all is of liquid drops, whose works were divided by 0.78, the median ratio of the liquids' measured tensions to the calculated surface energies. On 18 pairs, changes were 1.21 J/m² off, against 1.36 for predicting none. All 18 were calculated to wet fully, though 13 were measured at over 90°, perhaps on oxidised faces. Each value is then twice the metal's surface energy, whatever the substrate. With one disputed pair, Cu on TiB₂, the method is no better than predicting no change. The height is unchecked. Those pairs are all on TiB₂, ZrB₂ and HfB₂, so the other borides are unchecked, as are films of Sb, Bi and compounds.", "properties": {"work of adhesion": {"bar": "missed, with an error in a change of 1.21 J/m² where at most 0.45 was allowed, and 55% of signs right where 80% were needed", "least_change_taken_as_resolved": "1.3 J/m²"}}}, "warnings": ["The film is perfectly ordered, and none of its elements is let gather at a face. Its contact angle is only formal."], "work_of_adhesion_J_per_m2": 1.66, "work_to_part_J_per_m2": 1.66, "work_to_part_before_sides_relax_J_per_m2": 2.3, "work_to_part_by_PET_MAD_J_per_m2": 1.41, "given_back_as_sides_relax_J_per_m2": {"film": 0.25, "ceramic": 0.39}, "contact_angle_degrees": 88, "metal_surface_energy_J_per_m2": 1.61, "ceramic_surface_energy_mean_of_both_faces_J_per_m2": 1.6, "first_layer_above_highest_ceramic_atom_angstrom": 1.72, "first_layer_to_nearest_ceramic_atom": {"Cu–B": {"least_angstrom": 2.08, "mean_angstrom": 2.3, "film_atoms": 10, "film_atoms_near_the_least": 9, "near_means_within_angstrom": 0.35}, "Cu–Y": {"least_angstrom": 2.89, "mean_angstrom": 3.27, "film_atoms": 10, "film_atoms_near_the_least": 6, "near_means_within_angstrom": 0.35}, "Zn–B": {"least_angstrom": 2.16, "mean_angstrom": 2.46, "film_atoms": 10, "film_atoms_near_the_least": 7, "near_means_within_angstrom": 0.35}, "Zn–Y": {"least_angstrom": 2.99, "mean_angstrom": 3.39, "film_atoms": 10, "film_atoms_near_the_least": 5, "near_means_within_angstrom": 0.35}}, "in_the_top_angstrom_of_a_cell_of_the_bare_face": "6 B and 1 Y", "area_angstrom2": 115.6, "film_principal_strains": [-0.0063, -0.0263], "angle_as_laid_between_film_shortest_in_plane_bond_and_face_shortest_repeat_degrees": 5.8, "k_mesh": [5, 2, 1], "crystals": ["YB₆ is indexed in Pm-3m, with a = 4.084 Å, as DFT relaxed it. It started from the Materials Project's entry mp-2203, which PET-MAD relaxed first.", "CuZn is indexed in Pm-3m, with a = 2.906 Å, as DFT relaxed it. It started from the Crystallography Open Database's entry 9008814, which PET-MAD relaxed first."], "structure_relaxed_by_PET_MAD": {"cell_angstrom": [[5.776, 0.0, 0.0], [-0.0, 20.009, 0.0], [0.0, 0.0, 27.121]], "elements": ["B", "B", "B", "B", "B", "B", "B", "B", "B", "B", "B", "B", "Y", "Y", "Y", "Y", "B", "B", "B", "B", "B", "B", "B", "B", "B", "B", "B", "B", "B", "B", "B", "B", "B", "B", "B", "B", "B", "B", "B", "B", "Y", "Y", "Y", "Y", "B", "B", "B", "B", "B", "B", "B", "B", "B", "B", "B", "B", "B", "B", "B", "B", "B", "B", "B", "B", "B", "B", "B", "B", "Y", "Y", "Y", "Y", "B", "B", "B", "B", "B", "B", "B", "B", "B", "B", "B", "B", "B", "B", "B", "B", "B", "B", "B", "B", "B", "B", "B", "B", "Y", "Y", "Y", "Y", "B", "B", "B", "B", "B", "B", "B", "B", "B", "B", "B", "B", "Zn", "Zn", "Zn", "Zn", "Zn", "Zn", "Zn", "Zn", "Zn", "Zn", "Cu", "Cu", "Cu", "Cu", "Cu", "Cu", "Cu", "Cu", "Cu", "Cu", "Zn", "Zn", "Zn", "Zn", "Zn", "Zn", "Zn", "Zn", "Zn", "Zn", "Cu", "Cu", "Cu", "Cu", "Cu", "Cu", "Cu", "Cu", "Cu", "Cu", "Zn", "Zn", "Zn", "Zn", "Zn", "Zn", "Zn", "Zn", "Zn", "Zn", "Cu", "Cu", "Cu", "Cu", "Cu", "Cu", "Cu", "Cu", "Cu", "Cu", "Zn", "Zn", "Zn", "Zn", "Zn", "Zn", "Zn", "Zn", "Zn", "Zn", "Cu", "Cu", "Cu", "Cu", "Cu", "Cu", "Cu", "Cu", "Cu", "Cu"], "positions_angstrom": [[3.692, 14.544, 5.501], [0.804, 19.546, 5.501], [3.692, 4.54, 5.501], [0.804, 9.542, 5.501], [2.086, 14.543, 5.502], [4.974, 19.545, 5.502], [2.086, 4.538, 5.502], [4.974, 9.541, 5.502], [0.0, 10.932, 5.5], [2.888, 15.934, 5.5], [0.0, 0.928, 5.5], [2.888, 5.93, 5.5], [2.886, 11.676, 6.113], [5.774, 16.678, 6.113], [2.886, 1.671, 6.113], [5.774, 6.673, 6.113], [4.915, 13.837, 6.274], [2.027, 18.839, 6.274], [4.915, 3.833, 6.274], [2.027, 8.835, 6.274], [0.862, 13.837, 6.275], [3.75, 18.839, 6.275], [0.862, 3.832, 6.275], [3.75, 8.835, 6.275], [0.0, 12.345, 6.273], [2.888, 17.347, 6.273], [0.0, 2.34, 6.273], [2.888, 7.342, 6.273], [0.869, 12.837, 7.724], [3.757, 17.839, 7.724], [0.869, 2.832, 7.724], [3.757, 7.835, 7.724], [4.907, 12.837, 7.724], [2.018, 17.84, 7.724], [4.907, 2.833, 7.724], [2.018, 7.835, 7.724], [0.0, 14.343, 7.724], [2.888, 19.345, 7.724], [0.0, 4.338, 7.724], [2.888, 9.341, 7.724], [0.0, 10.012, 8.303], [2.888, 15.014, 8.303], [0.0, 0.007, 8.303], [2.888, 5.01, 8.303], [2.018, 12.174, 8.683], [4.906, 17.176, 8.683], [2.018, 2.17, 8.683], [4.906, 7.172, 8.683], [3.758, 12.174, 8.683], [0.87, 17.176, 8.683], [3.758, 2.17, 8.683], [0.87, 7.172, 8.683], [2.888, 10.667, 8.683], [0.0, 15.67, 8.683], [2.888, 0.663, 8.683], [0.0, 5.665, 8.683], [3.79, 11.162, 10.089], [0.922, 16.172, 10.108], [3.729, 1.178, 10.096], [0.832, 6.163, 10.117], [2.051, 11.184, 10.096], [4.95, 16.173, 10.12], [1.983, 1.16, 10.09], [4.86, 6.159, 10.112], [2.936, 12.697, 10.105], [0.01, 17.679, 10.095], [2.844, 2.688, 10.101], [-0.008, 7.663, 10.102], [0.142, 13.352, 10.924], [2.871, 18.329, 10.895], [-0.089, 3.321, 10.93], [2.93, 8.345, 10.959], [4.951, 10.492, 11.036], [2.098, 15.532, 11.094], [4.858, 0.499, 11.032], [1.934, 5.517, 11.122], [0.921, 10.498, 11.021], [3.844, 15.536, 11.123], [0.817, 0.506, 11.046], [3.686, 5.51, 11.102], [3.0, 14.02, 11.092], [5.724, 18.996, 11.045], [2.782, 4.002, 11.088], [5.83, 8.98, 11.051], [3.883, 14.523, 12.586], [0.782, 19.491, 12.477], [3.654, 4.47, 12.518], [0.994, 9.506, 12.439], [2.126, 14.505, 12.522], [4.806, 19.506, 12.454], [1.885, 4.485, 12.561], [4.997, 9.483, 12.476], [5.855, 11.026, 12.427], [2.963, 16.049, 12.571], [5.695, 0.987, 12.477], [2.81, 6.023, 12.577], [3.06, 11.766, 12.738], [5.946, 16.631, 12.823], [2.817, 1.637, 12.702], [5.612, 6.594, 12.857], [5.069, 13.817, 13.609], [1.903, 18.869, 13.492], [4.729, 3.686, 13.462], [2.194, 8.972, 13.47], [1.022, 13.768, 13.458], [3.606, 18.954, 13.446], [0.708, 3.755, 13.579], [3.894, 8.851, 13.51], [0.192, 12.307, 13.449], [2.832, 17.412, 13.548], [-0.21, 2.243, 13.535], [2.938, 7.384, 13.569], [5.066, 28.446, 15.407], [5.141, 24.492, 15.389], [5.116, 20.39, 15.179], [5.044, 16.27, 15.639], [4.94, 32.125, 15.387], [7.682, 28.33, 15.487], [7.933, 24.427, 15.294], [8.138, 20.249, 15.304], [8.007, 16.278, 15.404], [7.772, 32.34, 15.461], [6.594, 30.406, 14.501], [6.441, 26.389, 15.714], [6.777, 22.296, 15.264], [6.556, 18.288, 15.323], [6.405, 14.392, 15.384], [3.374, 30.225, 15.233], [3.597, 26.468, 15.437], [3.783, 22.473, 15.286], [3.856, 18.239, 15.366], [3.657, 14.186, 15.25], [5.083, 30.341, 17.338], [4.957, 26.33, 17.576], [5.133, 22.364, 17.428], [5.123, 18.324, 17.495], [4.991, 14.355, 17.482], [7.827, 30.357, 17.411], [8.007, 26.346, 17.553], [7.994, 22.31, 17.442], [7.977, 18.394, 17.438], [7.975, 14.308, 17.388], [6.446, 28.293, 17.586], [6.541, 24.358, 17.503], [6.517, 20.347, 17.33], [6.58, 16.318, 17.546], [6.426, 32.405, 17.531], [3.572, 28.424, 17.459], [3.613, 24.296, 17.374], [3.712, 20.337, 17.446], [3.557, 16.378, 17.558], [3.597, 32.289, 17.494], [5.054, 28.362, 19.566], [5.054, 24.36, 19.566], [5.054, 20.358, 19.566], [5.054, 16.356, 19.566], [5.054, 32.364, 19.566], [7.942, 28.362, 19.566], [7.942, 24.36, 19.566], [7.942, 20.358, 19.566], [7.942, 16.356, 19.566], [7.942, 32.364, 19.566], [6.498, 30.363, 19.566], [6.498, 26.361, 19.566], [6.498, 22.359, 19.566], [6.498, 18.357, 19.566], [6.498, 14.356, 19.566], [3.61, 30.363, 19.566], [3.61, 26.361, 19.566], [3.61, 22.359, 19.566], [3.61, 18.357, 19.566], [3.61, 14.356, 19.566], [5.054, 30.363, 21.621], [5.054, 26.361, 21.621], [5.054, 22.359, 21.621], [5.054, 18.357, 21.621], [5.054, 14.356, 21.621], [7.942, 30.363, 21.621], [7.942, 26.361, 21.621], [7.942, 22.359, 21.621], [7.942, 18.357, 21.621], [7.942, 14.356, 21.621], [6.498, 28.362, 21.621], [6.498, 24.36, 21.621], [6.498, 20.358, 21.621], [6.498, 16.356, 21.621], [6.498, 32.364, 21.621], [3.61, 28.362, 21.621], [3.61, 24.36, 21.621], [3.61, 20.358, 21.621], [3.61, 16.356, 21.621], [3.61, 32.364, 21.621]]}, "structure_relaxed_by_DFT": {"cell_angstrom": [[5.776, 0.0, 0.0], [-0.0, 20.009, 0.0], [0.0, 0.0, 27.121]], "elements": ["B", "B", "B", "B", "B", "B", "B", "B", "B", "B", "B", "B", "Y", "Y", "Y", "Y", "B", "B", "B", "B", "B", "B", "B", "B", "B", "B", "B", "B", "B", "B", "B", "B", "B", "B", "B", "B", "B", "B", "B", "B", "Y", "Y", "Y", "Y", "B", "B", "B", "B", "B", "B", "B", "B", "B", "B", "B", "B", "B", "B", "B", "B", "B", "B", "B", "B", "B", "B", "B", "B", "Y", "Y", "Y", "Y", "B", "B", "B", "B", "B", "B", "B", "B", "B", "B", "B", "B", "B", "B", "B", "B", "B", "B", "B", "B", "B", "B", "B", "B", "Y", "Y", "Y", "Y", "B", "B", "B", "B", "B", "B", "B", "B", "B", "B", "B", "B", "Zn", "Zn", "Zn", "Zn", "Zn", "Zn", "Zn", "Zn", "Zn", "Zn", "Cu", "Cu", "Cu", "Cu", "Cu", "Cu", "Cu", "Cu", "Cu", "Cu", "Zn", "Zn", "Zn", "Zn", "Zn", "Zn", "Zn", "Zn", "Zn", "Zn", "Cu", "Cu", "Cu", "Cu", "Cu", "Cu", "Cu", "Cu", "Cu", "Cu", "Zn", "Zn", "Zn", "Zn", "Zn", "Zn", "Zn", "Zn", "Zn", "Zn", "Cu", "Cu", "Cu", "Cu", "Cu", "Cu", "Cu", "Cu", "Cu", "Cu", "Zn", "Zn", "Zn", "Zn", "Zn", "Zn", "Zn", "Zn", "Zn", "Zn", "Cu", "Cu", "Cu", "Cu", "Cu", "Cu", "Cu", "Cu", "Cu", "Cu"], "positions_angstrom": [[3.692, 14.544, 5.501], [0.804, 19.546, 5.501], [3.692, 4.54, 5.501], [0.804, 9.542, 5.501], [2.086, 14.543, 5.502], [4.974, 19.545, 5.502], [2.086, 4.538, 5.502], [4.974, 9.541, 5.502], [0.0, 10.932, 5.5], [2.888, 15.934, 5.5], [0.0, 0.928, 5.5], [2.888, 5.93, 5.5], [2.886, 11.676, 6.113], [5.774, 16.678, 6.113], [2.886, 1.671, 6.113], [5.774, 6.673, 6.113], [4.915, 13.837, 6.274], [2.027, 18.839, 6.274], [4.915, 3.833, 6.274], [2.027, 8.835, 6.274], [0.862, 13.837, 6.275], [3.75, 18.839, 6.275], [0.862, 3.832, 6.275], [3.75, 8.835, 6.275], [0.0, 12.345, 6.273], [2.888, 17.347, 6.273], [0.0, 2.34, 6.273], [2.888, 7.342, 6.273], [0.869, 12.837, 7.724], [3.757, 17.839, 7.724], [0.869, 2.832, 7.724], [3.757, 7.835, 7.724], [4.907, 12.837, 7.724], [2.018, 17.84, 7.724], [4.907, 2.833, 7.724], [2.018, 7.835, 7.724], [0.0, 14.343, 7.724], [2.888, 19.345, 7.724], [0.0, 4.338, 7.724], [2.888, 9.341, 7.724], [0.0, 10.012, 8.303], [2.888, 15.014, 8.303], [0.0, 0.007, 8.303], [2.888, 5.01, 8.303], [2.018, 12.174, 8.683], [4.906, 17.176, 8.683], [2.018, 2.17, 8.683], [4.906, 7.172, 8.683], [3.758, 12.174, 8.683], [0.87, 17.176, 8.683], [3.758, 2.17, 8.683], [0.87, 7.172, 8.683], [2.888, 10.667, 8.683], [0.0, 15.67, 8.683], [2.888, 0.663, 8.683], [0.0, 5.665, 8.683], [3.778, 11.152, 10.101], [0.917, 16.173, 10.106], [3.728, 1.172, 10.094], [0.826, 6.156, 10.117], [2.037, 11.192, 10.095], [4.947, 16.177, 10.122], [1.984, 1.16, 10.091], [4.854, 6.165, 10.116], [2.93, 12.696, 10.112], [0.019, 17.683, 10.096], [2.854, 2.682, 10.103], [-0.008, 7.661, 10.113], [0.055, 13.364, 10.671], [2.893, 18.324, 10.537], [-0.054, 3.343, 10.584], [2.901, 8.322, 10.752], [4.939, 10.482, 11.063], [2.094, 15.541, 11.083], [4.863, 0.493, 11.014], [1.928, 5.494, 11.096], [0.899, 10.505, 11.009], [3.835, 15.536, 11.11], [0.816, 0.521, 11.05], [3.676, 5.51, 11.094], [2.99, 14.025, 11.092], [5.734, 19.003, 11.042], [2.785, 3.997, 11.074], [5.852, 8.98, 11.064], [3.856, 14.537, 12.59], [0.772, 19.502, 12.479], [3.648, 4.472, 12.503], [1.024, 9.531, 12.439], [2.094, 14.528, 12.5], [4.794, 19.51, 12.441], [1.88, 4.469, 12.543], [5.02, 9.449, 12.488], [5.846, 11.032, 12.432], [2.942, 16.066, 12.553], [5.677, 0.998, 12.47], [2.784, 6.017, 12.556], [2.941, 11.765, 12.682], [5.871, 16.692, 12.735], [2.839, 1.623, 12.666], [5.604, 6.51, 12.818], [5.039, 13.826, 13.621], [1.912, 18.873, 13.467], [4.757, 3.719, 13.435], [2.239, 9.004, 13.444], [0.972, 13.792, 13.413], [3.59, 18.958, 13.426], [0.702, 3.751, 13.564], [3.908, 8.779, 13.486], [0.18, 12.336, 13.414], [2.831, 17.423, 13.536], [-0.235, 2.255, 13.526], [2.887, 7.381, 13.534], [5.082, 28.352, 15.451], [5.15, 24.495, 15.416], [5.172, 20.304, 15.302], [5.081, 16.243, 15.635], [4.922, 32.154, 15.373], [7.694, 28.345, 15.474], [8.024, 24.324, 15.36], [8.173, 20.24, 15.335], [8.028, 16.245, 15.438], [7.791, 32.27, 15.478], [6.463, 30.367, 14.499], [6.579, 26.327, 15.662], [6.756, 22.271, 15.242], [6.616, 18.247, 15.332], [6.432, 14.34, 15.395], [3.411, 30.195, 15.168], [3.541, 26.439, 15.404], [3.892, 22.41, 15.245], [3.847, 18.193, 15.357], [3.637, 14.199, 15.307], [5.099, 30.285, 17.282], [5.001, 26.316, 17.498], [5.176, 22.295, 17.428], [5.144, 18.294, 17.475], [5.031, 14.298, 17.478], [7.865, 30.319, 17.385], [8.048, 26.282, 17.56], [8.039, 22.283, 17.386], [8.023, 18.332, 17.446], [7.974, 14.252, 17.4], [6.501, 28.255, 17.586], [6.559, 24.312, 17.482], [6.592, 20.3, 17.393], [6.601, 16.281, 17.531], [6.44, 32.337, 17.536], [3.575, 28.38, 17.47], [3.688, 24.249, 17.424], [3.72, 20.3, 17.467], [3.6, 16.311, 17.556], [3.623, 32.242, 17.49], [5.088, 28.314, 19.547], [5.088, 24.313, 19.547], [5.088, 20.311, 19.547], [5.088, 16.309, 19.547], [5.088, 32.316, 19.547], [7.976, 28.314, 19.547], [7.976, 24.313, 19.547], [7.976, 20.311, 19.547], [7.976, 16.309, 19.547], [7.976, 32.316, 19.547], [6.532, 30.315, 19.547], [6.532, 26.314, 19.547], [6.532, 22.312, 19.547], [6.532, 18.31, 19.547], [6.532, 14.308, 19.547], [3.644, 30.315, 19.547], [3.644, 26.314, 19.547], [3.644, 22.312, 19.547], [3.644, 18.31, 19.547], [3.644, 14.308, 19.547], [5.088, 30.315, 21.602], [5.088, 26.314, 21.602], [5.088, 22.312, 21.602], [5.088, 18.31, 21.602], [5.088, 14.308, 21.602], [7.976, 30.315, 21.602], [7.976, 26.314, 21.602], [7.976, 22.312, 21.602], [7.976, 18.31, 21.602], [7.976, 14.308, 21.602], [6.532, 28.314, 21.602], [6.532, 24.313, 21.602], [6.532, 20.311, 21.602], [6.532, 16.309, 21.602], [6.532, 32.316, 21.602], [3.644, 28.314, 21.602], [3.644, 24.313, 21.602], [3.644, 20.311, 21.602], [3.644, 16.309, 21.602], [3.644, 32.316, 21.602]]}, "notes_on_the_results": {"warnings": ["The ceramic's top, from which the height is taken, is at its highest B, and 0.34 Å above the bare face's. Of the atoms in its outer 1 Å, 12 of 24 B have risen by 0.13 to 0.34 Å and 1 of 4 Y has risen by 0.14 Å. The rest have kept their heights within 0.1 Å."]}, "run_times": ["search of a film's placings with PET-MAD (192 atoms): 179 s on 16 vCPUs (AMD EPYC).", "r²SCAN+rVV10 relaxation of a slab, 5 runs (80 to 192 atoms): 154 to 1,088 s each on 16 vCPUs (AMD EPYC, Intel Xeon)."]}